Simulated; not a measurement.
{"fragment": "Rh(CH2CHCH2)3", "formula": "RhC9H15", "covered_by": "O*, 16 in the cell, or 10.2 a nm²", "face": "Rh(111)", "about": "Part of a network of reactions for the thermal atomic layer deposition of Rh on itself. The slab was cut from the crystal at rev-vdW-DF2's lattice (a = 3.811 Å), and is 6.6 Å thick, with its lowest 50% of atoms held. In rev-vdW-DF2's tests of this slab with Cl, CO and an adatom, a finer k-mesh than the energies' moved an energy of adsorption by up to 0.01 eV (0.6%), a wider cell (where the site was the same) by 0.04 eV (2.1%), and more held layers by 0.06 eV (3.0%), where the percentages are of those energies' mean size. The clean slab has no moment in rev-vdW-DF2, but r²SCAN+rVV10 has a magnetic state that is 3 meV an atom lower, which isn't used.", "method": "Plane-wave PAW DFT in our DFT code. rev-vdW-DF2 made the structures and vibrations, from starts that learned potentials proposed, and r²SCAN+rVV10, optB88-vdW and RPBE are single points on those structures. optB88-vdW is close kin to rev-vdW-DF2, so their agreement shows little. RPBE has no dispersion, so it binds large fragments too weakly, to the slab and to each other. A star marks what is adsorbed. Energies are electronic, with no zero-point energy unless they say so. PET-MAD ran with D3 dispersion. The slab is Rh100, with its lowest 50 atoms held, in a cell of 1.57 nm² by 27.5 Å, with a dipole correction. Its k-mesh is 2×2 shifted for structures and 3×3 for energies, which are extrapolated from a Gaussian smearing of 0.2 eV. Each energy had a search for lower electronic states. rev-vdW-DF2's also tested for a magnet, and the other methods have spin only where it found one. In a bond or a structure the slab's atoms are marked (s) and the layer's (l), and z is from the slab's highest atom under the layer alone. Atoms count as bonded within 1.22 times the sum of their covalent radii plus 0.1 Å, and hollows of different stacking aren't told apart. Wavenumbers are with the slab held still, so by the reduced mass the stretch of a bond to one of its atoms is too low, by up to about half where that atom is much the lighter. The layer is held still too, so the stretch of a heavy atom's bond to one of its light atoms can be several times too low. The layer's copies are spectators, and whatever the equation names is added to them. Every structure has that same count, which stay whole on the slab but are arranged anew, and its energy is taken against the layer alone, as its own search arranged it, which needn't be the lowest way. What is added can squeeze the spectators into the rest of a small cell, which can cost more than on a wide face at this coverage. Only a metal atom that is added, bare or in a complex, may bond to spectators, and not if one of its ligands is their like. Any other bond to one counts as another species, and so as another step. Whether such a layer would form, or last at a process's temperature, isn't tested here.", "the_layer_alone_in_rev-vdW-DF2": {"copies_by_their_bonds": {"O to 3 Rh": 16}}, "known_errors": ["Against 9 binding energies of H, O and small molecules on Ru, Rh and Ir, derived from measurements, the mean absolute error was 0.33 eV (29% of the mean size) in rev-vdW-DF2, 0.49 (43%) in r²SCAN+rVV10, 0.33 (29%) in optB88-vdW and 0.29 (25%) in RPBE. In rev-vdW-DF2, all of them were too strong. RPBE's error is mostly that of NH₃ and two alkanes, which it binds too weakly or not at all. In rev-vdW-DF2, 7 differences between them of over 0.2 eV (0.61 on average) were 25% off, and 100% had the right sign. So rev-vdW-DF2 missed our pass mark (0.2 eV and 25%, with differences under 50% off and 85% right in sign). Trends between faces are barely tested. No measured case had a halogen, a precursor or a large ligand, or was on Mo or a compound.", "In all 26 whole reactions that were checked against tabulated enthalpies (of metal halides, carbonyls and RuO₄), all four methods put the way from the gaseous precursor to the film too far uphill, by a mean 1.6 to 1.9 eV a molecule (47% to 57% of the mean size). Their spread doesn't show this error, and how it's shared among the steps is unknown.", "That check is of clean faces. Among spectators only two values were checked, water's binding among O on Ru and CO's barrier to burning among O on Rh (with 0.44 of a layer, against the measured 0.5), and the mean absolute error was 0.18 eV (20% of the mean size) in rev-vdW-DF2, 0.33 (37%) in r²SCAN+rVV10, 0.18 (21%) in optB88-vdW and 0.27 (30%) in RPBE. These are too few for a pass.", "A lower arrangement may exist. A fragment that is no step's reactant has seldom had such a start.", "Of 161 random states and tops on covered faces, a search twice as long from another seed found one lower by over 0.1 eV for 29 (18%), by 1.12 eV at most, and only a higher one for 25. It found one for 1 of the 2 that had none.", "In 14 random cases with no spin in the narrower cells, VASP's r²SCAN+rVV10 gave the saddles' heights over their two ends within 0.008 eV of this program's on average (1.0% of their mean size), and 0.04 eV at worst."], "search": "The learned potential PET-MAD relaxed 56 starts, and then 32 changes to the lowest. The starts brought the free molecule down onto the layer or into a hole in it, or took its poses from the clean face, so a lower form may lie behind a barrier. One more had DFT's state on the clean face, held while the spectators settled. Some were set aside, as two spectators came within bonding distance (1 start). Another learned potential relaxed the lowest again. DFT relaxed 7 of the proposed structures. The given state is from one that was taken from the path of a step.", "reaction": "Rh(CH2CHCH2)3(g) → Rh(CH2CHCH2)3*", "its_energy_eV": {"covered": {"rev-vdW-DF2": -1.4, "r²SCAN+rVV10": -1.88, "optB88-vdW": -1.59, "RPBE": 0.26, "range": "2.14 eV, 167% of their mean size (0.48 eV without RPBE)", "signs": "differ, but only by RPBE's"}, "clean": {"rev-vdW-DF2": -2.86, "r²SCAN+rVV10": -3.39, "optB88-vdW": -2.84, "RPBE": -0.22}}, "rise_from_the_clean_face_eV": {"rev-vdW-DF2": 1.46, "r²SCAN+rVV10": 1.51, "optB88-vdW": 1.26, "RPBE": 0.48, "range": "1.03 eV, 87% of their mean size (0.25 eV without RPBE)", "signs": "agree"}, "in_rev-vdW-DF2": {"bonded": "C to 1 Rh", "bonded_on_the_clean_face": "Rh to 3 Rh; C to 1 Rh (×3); C to 2 Rh; H to 1 Rh", "bonds_to_the_slab_Å": {"C7–Rh(s)": [2.13]}, "own_bonds_Å": {"Rh1–C2": 2.31, "Rh1–C5": 2.19, "C2–C5": 1.39, "Rh1–C7": 2.44, "C5–C7": 1.47, "Rh1–C10": 2.12, "Rh1–C13": 2.15, "C10–C13": 1.43, "Rh1–C15": 2.28, "C13–C15": 1.4, "Rh1–C18": 2.24, "Rh1–C21": 2.18, "C18–C21": 1.41, "Rh1–C23": 2.18, "C21–C23": 1.42}, "bader_charge_e": 0.62, "bader_charges_e": {"Rh1": 0.55, "C2": -0.09, "C5": -0.06, "C7": -0.19, "C10": -0.08, "C13": -0.05, "C15": -0.08, "C18": -0.11, "C21": -0.04, "C23": -0.1}, "work_function_eV": {"the_layer_alone": 6.56, "with_it": 4.57}, "wavenumbers_cm-1": "29 38 52 56 92 104 132 154 177 179 203 239 275 292 322 353 358 380 403 421 431 520 546 572 626 743 756 768 771 788 898 906 909 918 930 941 953 958 971 980 985 990 1009 1016 1081 1175 1185 1200 1222 1229 1231 1320 1382 1388 1399 1454 1460 1491 1494 1499 2606 3019 3021 3032 3045 3046 3059 3064 3065 3079 3108 3111 3130 3137 3153", "to_the_nearest_spectators_Å": ["H8–O(l) 2.15", "H17–O(l) 2.17", "H20–O(l) 2.50"], "structure_Å": "Rh1 0.00 0.00 4.15; C2 -2.20 0.67 3.95; H3 -2.15 1.76 4.00; H4 -2.90 0.18 4.62; C5 -1.73 0.00 2.82; H6 -2.05 -1.02 2.61; C7 -0.77 0.66 1.93; H8 -0.69 1.73 2.13; H9 0.24 0.14 1.97; C10 -0.29 -1.07 5.96; H11 -1.09 -0.71 6.61; H12 0.69 -1.17 6.45; C13 -0.61 -1.93 4.87; H14 -1.66 -2.17 4.64; C15 0.39 -2.24 3.95; H16 1.44 -2.31 4.26; H17 0.14 -2.69 2.99; C18 0.61 2.15 4.41; H19 -0.07 2.83 4.92; H20 0.89 2.43 3.39; C21 1.44 1.29 5.15; H22 1.37 1.27 6.24; C23 2.14 0.27 4.46; H24 2.51 0.45 3.44; H25 2.70 -0.47 5.03; Rh(s) -0.83 0.58 -0.20; O(l) -0.88 3.62 1.12; O(l) -0.74 -2.48 1.02; O(l) 1.81 2.03 1.09"}, "notes": ["Rh(CH2CHCH2)3* is bound differently on the clean face (Rh to 3 Rh; C to 1 Rh (×3); C to 2 Rh; H to 1 Rh), so the two faces' values are of unlike states."], "doubts": ["Some of these results are doubtful; see the notes after them."], "notes_on_the_results": {"doubts": ["On PET-MAD 8 of 64 starts of Rh(CH2CHCH2)3* on the clean face broke up, so it may split as it lands. Its state is only the lowest that stayed whole."]}, "run_times": ["a search for a fragment's layers with the learned potential PET-MAD (133 atoms): 1,316 s on 16 vCPUs (AMD EPYC).", "anneals by molecular dynamics, and relaxations with a learned potential, and not DFT (116 atoms): 147 s on one shared H100.", "relaxations with a learned potential, and not DFT, 2 runs (116 to 141 atoms): 1 to 3 s each on one shared H100.", "rev-vdW-DF2 relaxation of a slab in our DFT code, 11 runs (116 to 141 atoms): 80 to 1,817 s each on 16 vCPUs (AMD EPYC, AMD EPYC 9755, Intel Xeon).", "rev-vdW-DF2 single point on a slab in our DFT code, with a search for lower electronic states, 3 runs (116 atoms): 58 to 1,114 s each on 16 vCPUs (AMD EPYC).", "a search for a fragment's poses with the learned potential PET-MAD (125 atoms): 641 s on 16 vCPUs (AMD EPYC).", "a search for a fragment's poses among spectators with the learned potential PET-MAD (141 atoms): 646 s on 16 vCPUs (Intel Xeon).", "a search for spectators' places around a held fragment with the learned potential PET-MAD (141 atoms): 86 s on 16 vCPUs (AMD EPYC).", "r²SCAN+rVV10 single point on a slab in our DFT code, with a search for lower electronic states, 2 runs (116 to 141 atoms): 560 to 1,061 s each on 16 vCPUs (AMD EPYC, Intel Xeon).", "optB88-vdW single point on a slab in our DFT code, with a search for lower electronic states, 2 runs (116 to 141 atoms): 154 to 200 s each on 16 vCPUs (AMD EPYC, Intel Xeon).", "RPBE single point on a slab in our DFT code, with a search for lower electronic states, 2 runs (116 to 141 atoms): 140 to 176 s each on 16 vCPUs (AMD EPYC, Intel Xeon).", "a run of our DFT code that needed more memory (141 atoms): 1,468 s on 16 vCPUs (Intel Xeon).", "rev-vdW-DF2 single point on a slab in our DFT code, with a search for lower electronic states (141 atoms): 556 s on 32 vCPUs (AMD EPYC).", "rev-vdW-DF2 force constants of an adsorbate by finite differences in our DFT code, 5 runs (141 atoms): 1,202 to 2,464 s each on 16 vCPUs (AMD EPYC, Intel Xeon)."]}